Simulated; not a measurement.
{"formula": "PbCrO4", "space_group": "P2_1/c", "property": "the gap in a hybrid whose exact exchange follows the crystal's screening at every distance", "method": {"name": "a range-separated dielectric-dependent hybrid, starting from the crystal as relaxed in r²SCAN", "program": "dft", "run_in": "DD-RSH-CAM with spin–orbit coupling", "in_general": "DD-RSH-CAM (Chen et al., 2018, Phys. Rev. Materials 2, 073803) has full exact exchange at short range, and at long range a share 1/ε∞, by r²SCAN. Elements beyond Ni bring spin–orbit coupling, except beside some lanthanides. Zero-point motion is omitted. On 37 semiconductors without O or Cu, at measured cells, its mean error was 0.16 eV, and plain HSE06's 0.22. Many oxides' gaps are 0.5 to 1 eV too wide. The DFT code gives the permittivity, the screening and the levels. Our own scripts fit the range, and find the band edges, taking levels between the k-mesh's points from a like hybrid of shorter range.", "caveats": ["Where a band edge is made of d levels whose shell isn't full, DD-RSH-CAM's gap can be far too wide: by 1 to 3 eV in the monoxides from MnO to NiO (Liu et al., 2020, J. Phys.: Condens. Matter 32, 015502). In our tests it is 0.7 eV too wide in TiO₂, whose shell is empty, and in LiCoO₂, whose cobalt has no moment, it is 6.5 eV where HSE06 gives 4.2."]}, "notes": ["The DFT code calculated the crystal as relaxed in r²SCAN, with no atom moved, and made its orbitals self-consistent in the dielectric-dependent hybrid DD-RSH-CAM. Here its share of exact exchange falls from 100% at short range to 20.6% at long range, and the rest is PBE's. The share is half way down when two electrons are 0.37 Å apart.", "Where a band edge is made of d levels whose shell isn't full, DD-RSH-CAM's gap can be far too wide: by 1 to 3 eV in the monoxides from MnO to NiO (Liu et al., 2020, J. Phys.: Condens. Matter 32, 015502). In our tests it is 0.7 eV too wide in TiO₂, whose shell is empty, and in LiCoO₂, whose cobalt has no moment, it is 6.5 eV where HSE06 gives 4.2."], "values": {"band_gap_by_DD-RSH-CAM_in_eV": 3.68, "excess_of_the_least_direct_gap_over_the_band_gap_by_DD-RSH-CAM_in_eV": 0.08, "electronic_permittivity_by_r²SCAN": 4.86, "inverse_range_of_the_screening_in_Å⁻¹": 1.3}, "structure": {"cell": {"a": 6.805, "b": 7.437, "c": 8.741, "beta": 127.18}, "sites": [["Pb", "4e", 0.1803, 0.1406, 0.2825], ["Cr", "4e", 0.3206, 0.6649, 0.2013], ["O", "4e", 0.1437, 0.6556, 0.6267], ["O", "4e", 0.1936, 0.509, 0.2486], ["O", "4e", 0.3472, 0.5995, 0.0333], ["O", "4e", 0.3983, 0.2113, 0.1125]], "relaxed_in": "r²SCAN", "starting_structure": "a measured one from the Crystallography Open Database"}, "notes_on_the_results": {"notes": ["The share at long range is the inverse of the electronic permittivity, which by perturbation theory in r²SCAN is 4.86, the mean of the principal values 4.42, 4.67 and 5.48.", "The inverse range, μ = 1.30 Å⁻¹, is fitted to the screening, as calculated at 1474 wavevectors in the random-phase approximation on r²SCAN's bands.", "Band gap in DD-RSH-CAM, with spin–orbit coupling: 3.68 eV, indirect, from a point near k = (0.45, 0, −0.29) to the zone-boundary point k = (0.5, 0, 0). At their nearest, the two edges' k-points lie 0.30 Å⁻¹ apart. The least direct gap is 3.76 eV, at a point near k = (0.48, 0.01, −0.17). Without the coupling the band gap is 3.77 eV. The change that the coupling makes was found on a coarser k-mesh. Here k is in the reciprocal axes of the conventional cell."]}, "run_times": {"this_calculation": ["r²SCAN DFPT permittivity and Born charges with their ground state (24 atoms, 40 k-points, 192-point k-mesh for the field's response in a reduced basis): 2.4 min on one H100 GPU.", "RPA@r²SCAN dielectric matrix at one q-point with its ground state (24 atoms, 2 k-points, 1,470 empty bands, 150 eV screening cutoff): 33 s on 16 vCPUs (AMD EPYC).", "DD-RSH-CAM single point, 2 runs (24 atoms): 40 s (12 k-points) and 2.2 min (36 k-points) on 16 vCPUs (AMD EPYC).", "DD-RSH-CAM's screened stand-in single point with band energies, 2 runs (24 atoms, bands at 6 k-points): 99 s (12 k-points) and 8.2 min (36 k-points) on 16 vCPUs.", "r²SCAN+SOC single point with band energies (24 atoms, 3×3×3 k-mesh, with a search for the band edges over many further k-points): 11 min on 16 vCPUs (AMD EPYC).", "DD-RSH-CAM+SOC single point (24 atoms, 12 k-points): 11 min on 16 vCPUs (AMD EPYC).", "DD-RSH-CAM's screened stand-in+SOC single point with band energies (24 atoms, 12 k-points, bands at 3 k-points): 8.7 min on 32 vCPUs (Intel Xeon).", "Together these used 14 vCPU-hours and 2.4 min of an H100."]}}